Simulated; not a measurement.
{"formula": "Ca6MnO8", "space_group": "Fm-3m", "property": "lattice thermal conductivity", "of": {"temperature_K": 300}, "method": {"name": "the phonons' Boltzmann equation with three-phonon, four-phonon and isotope scattering but none by spins, and wave-like tunnelling between branches, on forces from r²SCAN+U", "program": "The DFT code, phono3py 4.13 and FourPhonon 1.3, with our own scripts for the force constants", "known_error": "In our test of r²SCAN near 300 K on 44 crystals that are bonded in three dimensions, it lay typically 13% above single crystals' measured values and 50% above polycrystals', and one in ten was off by a factor of 2. None of those was a metal or a magnet, or held hydrogen."}, "notes": ["The crystal is taken as perfectly ordered, and any mixing of its elements on one kind of site, as in a solid solution, would usually lower the conductivity, and greatly if their masses differ widely.", "The conductivity is a mean over directions, for the perfect lattice as it is at 0 K, whether or not that survives to this temperature.", "The force constants were fitted to the forces in 20 randomly displaced supercells, with Born charges found by perturbation theory with PBEsol+U, on the crystal as relaxed in that, with a U of 3.9 eV on Mn.", "The strongest bonds set the cubic forces' share, which says little of a loosely held atom.", "The carriers' medians are weighted by the heat that each mode carries, and that of the free path needn't be the product of the other two. These medians follow whichever modes still carry the heat, so more scattering can raise them.", "Branches are counted from the lowest at each wavevector.", "The phonons' mesh has 729 wavevectors, and a listed mode's share of the heat is that of all its equivalent wavevectors together. The modes nearest Γ also stand for the longer waves that the mesh misses, so their shares, and those of the lowest frequencies, depend on the mesh.", "Tunnelling between branches is in the conductivity, and is left out of the shares of the heat and of the medians.", "An element's sites are numbered in the order in which the structure lists them.", "The heat capacity and the diffusivity too are the vibrations' alone.", "Wavevectors q are in the reciprocal axes of the conventional cell.", "The remaining notes are on the crystal's structure and ground state.", "In our tests on oxides, the gap in r²SCAN with a U missed measured ones by 0.5 eV on average, and was about as often too wide as too narrow.", "r²SCAN+U can choose the wrong magnetic order, or give one to a crystal that really has none."], "structure": {"cell": {"a": 9.379}, "sites": [["Ca", "24d", 0, 0.25, 0.25], ["Mn", "4a", 0, 0, 0], ["O", "8c", 0.25, 0.25, 0.25], ["O", "24e", 0.2106, 0, 0]], "relaxed_in": "r²SCAN+U (U = 1.7 eV on Mn)", "starting_structure": "a calculated one, made by putting other elements into a structure from the Materials Project or the Crystallography Open Database and relaxing it with the learned potential PET-OMat"}, "values": {"conductivity_W_per_m_K": 9.7, "isotopically_pure_conductivity_W_per_m_K": 9.8, "conductivity_in_100_nm_grains_W_per_m_K": 6.1, "frequency_below_which_heat_is_carried_in_100_nm_grains_cm-1": {"50%": 115, "90%": 279}, "percent_of_heat_by_the_lowest_three_branches_in_100_nm_grains": 63, "lattice_thermal_diffusivity_mm2_per_s": 4.0, "isochoric_heat_capacity_MJ_per_m3_K": 2.44, "heat_carriers": {"median_free_path_nm": 45, "median_speed_km_per_s": 4.3, "median_lifetime_ps": 11, "percent_of_heat_capacity_that_carries_half_the_heat": 0.72}, "frequency_below_which_heat_is_carried_cm-1": {"50%": 86, "90%": 240}, "percent_of_heat_by_frequency_cm-1": {"0 to 50": 16, "50 to 100": 40, "100 to 150": 21, "150 to 200": 8, "200 to 250": 6, "250 to 300": 4, "300 to 350": 2, "over 350": 4}, "percent_of_heat_by_branch": {"1": 30, "2": 23, "3": 23, "4": 2, "5": 1, "6": 4, "7 to 45": 17}, "modes_that_carry_the_most_heat": [{"branch": 3, "at": "q = (1/9, 1/9, 1/9)", "equivalent_wavevectors": 8, "frequency_cm-1": 54, "speed_km_per_s": 7.8, "lifetime_ps": 35, "percent_of_heat": 9.1}, {"branch": 1, "at": "q = (2/9, 0, 0)", "equivalent_wavevectors": 6, "frequency_cm-1": 36, "speed_km_per_s": 4.4, "lifetime_ps": 85, "percent_of_heat": 5.0}, {"branch": 2, "at": "q = (2/9, 0, 0)", "equivalent_wavevectors": 6, "frequency_cm-1": 36, "speed_km_per_s": 4.4, "lifetime_ps": 85, "percent_of_heat": 5.0}, {"branch": 1, "at": "q = (2/9, 2/9, 0)", "equivalent_wavevectors": 12, "frequency_cm-1": 51, "speed_km_per_s": 4.5, "lifetime_ps": 46, "percent_of_heat": 4.7}, {"branch": 1, "at": "q = (4/9, 2/9, 0)", "equivalent_wavevectors": 24, "frequency_cm-1": 79, "speed_km_per_s": 4.3, "lifetime_ps": 22, "percent_of_heat": 3.3}, {"branch": 3, "at": "q = (2/9, 2/9, 0)", "equivalent_wavevectors": 12, "frequency_cm-1": 87, "speed_km_per_s": 7.3, "lifetime_ps": 12, "percent_of_heat": 3.2}, {"branch": 1, "at": "q = (1/3, 1/9, 1/9)", "equivalent_wavevectors": 24, "frequency_cm-1": 59, "speed_km_per_s": 4.2, "lifetime_ps": 18, "percent_of_heat": 2.9}, {"branch": 2, "at": "q = (1/9, 1/9, 1/9)", "equivalent_wavevectors": 8, "frequency_cm-1": 33, "speed_km_per_s": 4.8, "lifetime_ps": 29, "percent_of_heat": 2.9}], "heat_capacity_weighted_anharmonic_linewidth_percent_of_frequency": 1.5, "cubic_forces_at_classical_thermal_displacements_percent_of_harmonic": 15, "four_phonon_percent_of_heat_carrying_phonons_scattering": 4, "tunnelling_percent_of_conductivity": 5}, "ground_state": {"method": "r²SCAN+U", "program": "dft", "energy_above_hull_meV_per_atom": 19, "magnetic_order": "antiferromagnetic"}, "notes_on_the_results": {"notes": ["The forces are those of the antiferromagnetic state that was calculated, at 0 K. Its spins then have less symmetry than the crystal, so the fit averages the force constants over their domains, and misses the harmonic forces by 1.0%. Heat that the spins carry is left out, and so is their scattering of phonons. That scattering would lower the lattice's part, above all where the spins are disordered. In our test at 300 K, MnF₂, MnO and MnTe, and NiO and Fe₂O₃ with a U, came out at 0.7 to 1.4 times their measured conductivities, but Cr₂O₃ at 3.4 times.", "The conductivity would be 4% higher without four-phonon scattering, and unchanged in the relaxation-time approximation.", "Our own correction for the longest sound waves, which phono3py's mesh samples poorly, gives 13% of the conductivity.", "The grains' walls are taken to scatter every phonon. The conductivity in grains includes 0.47 W/(m K) of tunnelling, which was calculated again with the walls' scattering added to the modes' widths.", "Tunnelling isn't calculated again for the mean values without four-phonon scattering and with one isotope of each element, but is held at 0.47 W/(m K).", "By the fitted force constants, the lowest optical mode at Γ is 139 cm⁻¹, with 98% of its kinetic energy on Ca; and the lowest mode of the waves that double the cell, at L, is 114 cm⁻¹, moving the atoms mostly across the wavevector, with 63% of its kinetic energy on Ca, 22% on O (18% on O2) and 15% on Mn. A mode can be low because its atoms are heavy, so these shares needn't show which atom is held most loosely.", "A separate calculation of its harmonic spectrum, by frozen waves, found no imaginary mode at its own wavevectors."]}, "run_times": {"this_property": ["Drawing of randomly displaced supercells: 2 s on 4 vCPUs (AMD EPYC).", "r²SCAN+U single point, 24 runs (spin-polarised): from 22 s (120 atoms, 2 k-points) to 2.3 min (150 atoms, 6 k-points) on 16 vCPUs, summing to 19 min.", "PBEsol+U single point, 2 runs (30 atoms, spin-polarised): 18 s (36 k-points) and 25 s (96 k-points) on 4 vCPUs (AMD EPYC).", "PBEsol+U relaxation (30 atoms, 36 k-points, spin-polarised, 5 steps): 14 s on 16 vCPUs (AMD EPYC).", "PBEsol+U single point with band energies, 2 runs (30 atoms, 96 k-points, spin-polarised): 21 s (bands at 11 k-points) and 32 s (bands at 42 k-points) on 16 vCPUs (AMD EPYC).", "PBEsol+U DFPT permittivity and Born charges with their ground state (30 atoms, 36 k-points, further k-points of its own for the field's response, spin-polarised): 47 s on 16 vCPUs (AMD EPYC).", "phono3py and FourPhonon, phonon Boltzmann transport with three-phonon scattering and randomly sampled four-phonon processes, after a fit of force constants to given forces (15 atoms, 729 three-phonon q-points): 2.1 min on 16 vCPUs (AMD EPYC).", "Together these used 6.2 vCPU-hours."]}}